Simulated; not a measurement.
{"formula": "Pa2H2SeS", "space_group": "P-3m1", "property": "relaxed structure and formation energy", "method": {"name": "r²SCAN", "program": "dft", "known_error": "On compounds of Pa to Cm in our tests, with or without rVV10, it missed over 50 measured formation enthalpies by 0.07 to 0.08 eV per atom and 147 volumes by 2.2% on average. Its competing phases and elements may have used any of our builds. Put on one zero, their energies agreed within 0.13 meV per atom in nine of ten, but about one magnetic run in fifty ended in another state."}, "notes": ["The values with spin–orbit coupling rest on a further run, with no atom moved and the spins started along c. All the others leave it out. With Pa to Cm we haven't tested the coupling's effect on the formation energy against measurement, and it can differ much between functionals and between programs.", "The hull is built from a list of measured and predicted phases of these elements, in the same method. Most of those were relaxed by a learned potential and then loosely by DFT, which in a few left the potential's cell as it was.", "In our tests the cohesive energies of Th to Cm missed by up to 1 eV per atom.", "The states at the Fermi level are averaged over about 0.1 eV.", "The formation energy leaves out zero-point energy, which matters with so much hydrogen.", "Our list of phases has no other structure of this formula, so none was compared.", "Few compounds of Pa have been made, so a missing competing phase is likelier than usual.", "A partly filled 5f shell has several states in r²SCAN, and a calculation can end in one that is up to 0.1 eV per atom above the lowest, with another gap and another ranking of the magnetic orders. In our tests, r²SCAN's volumes for metals with moments on uranium, plutonium or americium ran from 6% too small to 15% too large.", "Protactinium has no stable isotope, so this crystal is radioactive.", "DFT can miss strong correlation in the 5f bands of protactinium, so the real states at the Fermi level may be quite different.", "r²SCAN can give a metal moments that are too large, or that the real one lacks, and can choose the wrong order."], "caution": "Some of these results are doubtful; see the notes after them.", "values": {"formation_energy_eV_per_atom": -1.235, "energy_above_hull_meV_per_atom": 0, "cohesive_energy_eV_per_atom": 5.05, "band_gap_eV": 0.0, "states_at_fermi_level_per_eV_per_atom": 0.63, "unenhanced_sommerfeld_coefficient_mJ_per_K2_per_mol_of_atoms": 1.5, "density_g_per_cm3": 9.67, "volume_Å3_per_atom": 16.46, "magnetic_order": "antiferromagnetic", "kind_of_order_is_decided_in_this_method": false, "net_moment_μB_per_formula_unit": 0.0, "formation_energy_with_spin_orbit_eV_per_atom": -1.229, "band_gap_with_spin_orbit_eV": 0.0, "states_at_fermi_level_with_spin_orbit_per_eV_per_atom": 0.84, "dimensions_of_bonding": 3, "is_polar": false, "nearest_neighbours_Å": {"Pa–H": 2.22, "Pa–S": 2.85, "H–Se": 2.97}, "neighbours": {"Pa": "3 H at 2.22 Å, 3 S at 2.85 Å and 3 Se at 3.03 Å", "H": "3 Pa at 2.22 Å", "Se": "6 H at 2.97 Å and 6 Pa at 3.03 Å", "S": "6 Pa at 2.85 Å"}, "shortest_distances_of_other_pairs_Å": {"Pa–Pa": 3.85}, "lowest_mixture_of_other_formulas": [{"formula": "PaH2Se", "space_group": "Pmmn", "share_of_atoms": 0.667, "formation_energy_eV_per_atom": -0.954, "structure_is_by_analogy": true}, {"formula": "PaS", "space_group": "Fm-3m", "share_of_atoms": 0.333, "formation_energy_eV_per_atom": -1.733, "structure_is_by_analogy": true}], "energy_above_that_mixture_meV_per_atom": -22}, "structure": {"cell": {"a": 3.845, "c": 7.714}, "sites": [["Pa", "2d", "1/3", "2/3", 0.2681], ["H", "2d", "1/3", "2/3", 0.7451], ["Se", "1a", 0, 0, 0], ["S", "1b", 0, 0, 0.5]], "relaxed_in": "r²SCAN", "before_relaxation": {"source": "a calculated one from the Alexandria database", "space_group": "P-3m1", "cell": {"a": 3.814, "c": 7.528}, "sites": [["Pa", "2d", "1/3", "2/3", 0.2753], ["H", "2d", "1/3", "2/3", 0.7502], ["Se", "1a", 0, 0, 0], ["S", "1b", 0, 0, 0.5]]}}, "notes_on_the_results": {"notes": ["DFT reaches this structure both by itself and after a learned potential has taken the relaxation's first steps. No distortion of lower symmetry was looked for, except any that an order of spins or orbitals brings, so the crystal may be unstable against one.", "Through its 3 H, 3 Se and 3 S, Pa shares faces with 6 Pa, edges with 6 Pa, and corners with 6 Pa.", "The formation energy is relative to tetragonal Pa, H₂ molecules, trigonal Se and orthorhombic S₈.", "The relaxed crystal is itself among the listed phases, one from Alexandria.", "The moments on protactinium are the spins alone, without the orbital moment, which opposes the spin and is usually as large or larger. The real moments on protactinium, and their order, may be quite different, and in many such metals they vanish.", "The magnetic order is undecided, since the lowest states are too close to rank with confidence.", "Spin–orbit coupling's change in the states at the Fermi level is so large that it may come from a sharp peak in the density of states, and is then unreliable."]}, "run_times": {"relaxation_and_ground_state": ["The learned potential PET-MAD, first guess at the structure, which DFT may not use (6 atoms): 12 s on 4 vCPUs (AMD EPYC).", "r²SCAN single point, 12 runs: from 9 s (6 atoms, 108 k-points, spin-polarised) to 31 s (6 atoms, 1,125 k-points, spin-polarised) on 4 vCPUs (Intel Xeon), summing to 2.7 min.", "r²SCAN single point, 3 runs (12 atoms, spin-polarised): from 8 s (288 k-points, light settings) to 17 s (676 k-points) on 16 vCPUs, summing to 34 s.", "r²SCAN relaxation, 2 runs (6 atoms): 17 s (196 k-points, 4 steps) and 27 s (450 k-points, 6 steps) on 4 vCPUs (Intel Xeon).", "r²SCAN relaxation, 2 runs (spin-polarised): 9 s (6 atoms, 450 k-points, 6 steps) and 14 s (12 atoms, 225 k-points, 5 steps) on 16 vCPUs (Intel Xeon).", "r²SCAN single point with band energies (12 atoms, 676 k-points, bands at 178 k-points, spin-polarised): 36 s on 16 vCPUs (Intel Xeon).", "r²SCAN single point with density of states (12 atoms, 144 k-points, 1,152-point k-mesh for the density of states, spin-polarised): 20 s on 16 vCPUs (Intel Xeon).", "r²SCAN+SOC single point with density of states (12 atoms, 144 k-points, 1,152-point k-mesh for the density of states): 50 s on 16 vCPUs (Intel Xeon).", "Together these used 58 vCPU-minutes."]}}